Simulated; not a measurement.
{"formula": "YNiGe3", "space_group": "I4mm", "property": "Bader charges", "method": {"name": "r²SCAN, with Bader's analysis of the density", "program": "our DFT code", "known_error": "In our tests on over 100 crystals, our DFT code's and VASP's mean charges of an element differed by 0.01 e in the median, and by about 0.3 e at most, in perchlorates, where our DFT code's match a calculation with all the electrons."}, "notes": ["Sites are numbered by element in the order of the structure's list, and are given only where an element's atoms differ by 0.05 e or more.", "A Bader charge is not an oxidation state: in a salt it's usually smaller, and in an alloy it also counts how the atoms share the space.", "Our own script averages the atoms' charges, and gives any maximum of the density on a bond between two like atoms of a non-metal or metalloid to those atoms.", "Electrons between the atoms, as in an electride, count as an atom's unless the density has a maximum there."], "values": {"mean_charges_e": {"Y": 1.73, "Ni": -0.51, "Ge": -0.41}, "charges_of_unlike_sites_e": {"Ge1": -0.61, "Ge2": -0.31}, "mean_basin_volumes_Å3": {"Y": 16.0, "Ni": 14.6, "Ge": 19.4}}, "structure": {"cell": {"a": 4.318, "c": 9.539}, "sites": [["Y", "2a", 0, 0, 0], ["Ni", "2a", 0, 0, 0.3336], ["Ge", "2a", 0, 0, 0.5725], ["Ge", "4b", 0, 0.5, 0.2369]], "relaxed_in": "r²SCAN", "starting_structure": "a guess, made by putting other elements into another crystal's structure, and relaxing or resizing it with learned potentials"}, "ground_state": {"method": "r²SCAN", "program": "our DFT code", "energy_above_hull_meV_per_atom": 111, "magnetic_order": "none"}, "notes_on_the_results": {"notes": ["The remaining notes are on the crystal's structure and ground state.", "The crystal lies 111 meV per atom above another structure of this formula, one from the Materials Project in space group Cmmm."]}, "run_times": {"this_property": ["Our DFT code, r²SCAN single point with Bader charges (5 atoms, 972 k-points): 15 s on 4 vCPUs (AMD EPYC)."]}}